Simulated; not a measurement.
{"formula": "SrSiO3", "space_group": "Pm-3m", "property": "surface energy and band edges", "of": {"face": "(2 1 0)", "termination": "half a plane of SrO, with SiO2 at 0.82 Å beneath it as cut"}, "method": {"name": "r²SCAN on a slab, with HSE06 for the band edges that are marked so", "program": "dft", "known_error": "In our tests on ten faces, ionisation energies were on average 0.4 eV off in HSE06 and 0.8 in r²SCAN, and up to 1.1 and 1.7 too low (MgO), and seven faces' affinities 0.3 and 0.4 eV off on average, and up to 0.9 and 1.2; the surface energy is untested."}, "notes": ["The band edges are the crystal's own, and leave out the face's states in the gap.", "The cut leaves half of one plane on each side, and a face that ends in a whole plane can have very different values.", "The cut breaks 33.4 Sr–O (2.59 Å) and 10.0 Si–O (1.83 Å) bonds per nm², for the two new faces together.", "The slab is bare and stoichiometric. A learned potential (PET-OMat) chose its cut and starting positions, from which r²SCAN relaxed it, with its middle held. A reconstruction may have been missed.", "The remaining notes are on the crystal's structure and ground state.", "The gap in r²SCAN is typically 20 to 30% too narrow, by our tests."], "caution": "Some of these results are doubtful; see the notes after them.", "values": {"surface_energy_J_per_m2": 0.57, "ionisation_energy_eV": 5.04, "electron_affinity_eV": 1.27, "ionisation_energy_hse06_eV": 5.82, "electron_affinity_hse06_eV": 1.09, "gap_at_face_eV": 3.59, "filled_surface_states_above_valence_top_eV": 0.18, "tensile_surface_stress_averaged_over_directions_N_per_m": -1.8, "outer_atoms_move_out_from_slab_middle_A": {"Sr": 0.02, "O": 0.05}}, "structure": {"cell": {"a": 3.658}, "sites": [["Sr", "1a", 0, 0, 0], ["Si", "1b", 0.5, 0.5, 0.5], ["O", "3c", 0, 0.5, 0.5]], "relaxed_in": "r²SCAN", "starting_structure": "a calculated one from the Materials Project", "slab": {"atoms": 110, "thickness_A": 18.0, "surface_cell": {"a": 7.32, "b": 8.18, "gamma": 90.0}}}, "ground_state": {"method": "r²SCAN", "program": "dft", "energy_above_hull_meV_per_atom": 278, "magnetic_order": "none"}, "notes_on_the_results": {"notes": ["Relaxing moves O atoms by up to 1.3 Å, so the values are of a face that has rearranged, and may no longer end as it was cut.", "The remaining notes are on the crystal's structure and ground state.", "The crystal lies 278 meV per atom above another structure of this formula, a measured one (COD 2006166) in space group C2/c."]}, "run_times": {"this_property": ["The learned potential PET-OMat, first guess at the structure, which DFT may not use (5 atoms): 9 s on 4 vCPUs (AMD EPYC).", "The learned potential PET-OMat, screening and relaxations of candidate slabs, 2 runs (at most 128 atoms): 3.0 min (1 face) and 4.6 min (7 faces) on 16 vCPUs (AMD EPYC).", "r²SCAN relaxation in a fixed cell (35 atoms, 12 k-points, cell with vacuum, 7 steps): 51 s on 4 vCPUs (Intel Xeon).", "r²SCAN relaxation in a fixed cell, 3 runs (cell with vacuum): from 27 s (55 atoms, 12 k-points, 6 steps) to 54 s (110 atoms, 6 k-points, 8 steps) on 16 vCPUs (AMD EPYC), summing to 2.0 min.", "r²SCAN single point, 5 runs: from 6 s (5 atoms, 272 k-points) to 65 s (70 atoms, 9 k-points, cell with vacuum) on 4 vCPUs, summing to 2.7 min.", "r²SCAN single point, 3 runs (cell with vacuum): from 13 s (70 atoms, 4 k-points) to 46 s (110 atoms, 9 k-points) on 16 vCPUs (AMD EPYC), summing to 81 s.", "r²SCAN single point with band energies, 2 runs (cell with vacuum): 42 s (55 atoms, 16 k-points, bands at 22 k-points) and 1.9 min (110 atoms, 9 k-points, bands at 16 k-points) on 16 vCPUs (AMD EPYC).", "r²SCAN single point with band energies, 2 runs (5 atoms, bands at 1 k-point): 5 s (5×5×5 k-mesh) and 5 s (128 k-points) on 4 vCPUs (AMD EPYC).", "HSE06 single point with band energies (5 atoms, 5×5×5 k-mesh, bands at 1 k-point): 5 s on 16 vCPUs (Intel Xeon).", "HSE06 single point, 2 runs (cell with vacuum): 35 s (35 atoms, 6 k-points) and 80 s (70 atoms, 4 k-points) on 16 vCPUs (AMD EPYC).", "Together these used 4.4 vCPU-hours.", "These runs were for 2 cuts of its faces together."]}}